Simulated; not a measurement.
{"step": "SiCl2SiCl3* → SiCl3* + SiCl2*", "face": "Ti₅Si₃(0001)", "about": "Part of a network of reactions for the thermal atomic layer deposition of Ti5Si3 on itself. The slab was cut from the crystal at rev-vdW-DF2's lattice (a = 7.444, c = 5.105 Å), and is 7.7 Å thick, with its lowest 53% of atoms held and Si and Ti outermost. In rev-vdW-DF2 it had the lowest surface energy of 13 endings of 3 low-index faces that aren't polar, each in its smallest cell, at chemical potentials midway between those of the film's equilibria with its two neighbouring solids. It's a magnet in rev-vdW-DF2, with up to 0.3 μB on an atom, and the learned potentials that proposed its structures take no spin. In rev-vdW-DF2's tests of this slab with Cl, CO and an adatom, a finer k-mesh than the energies' moved an energy of adsorption by up to 0.005 eV (0.2%), and more held layers by 0.08 eV (3.8%), where the percentages are of those energies' mean size. The moments lie in the slab's held underside, and the calculated crystal has none. They vary by a few μB a cell with the method and the k-mesh, at little cost in energy. r²SCAN+rVV10 would make the clean slab a stronger magnet, and 10 meV an atom lower than without spin, but that state isn't used.", "method": "Plane-wave PAW DFT in our DFT code. rev-vdW-DF2 made the structures and vibrations, from starts that learned potentials proposed, and r²SCAN+rVV10, optB88-vdW and RPBE are single points on those structures. optB88-vdW is close kin to rev-vdW-DF2, so their agreement shows little, and RPBE has no dispersion, so it binds large fragments too weakly. A star marks what is adsorbed. Each fragment is alone in its cell on a clean face, where a film that grows is crowded and rough. Energies are electronic, with no zero-point energy unless they say so. The slab is Ti54Si36, with its lowest 48 atoms held, in a cell of 1.44 nm² by 27.5 Å, with a dipole correction. Its k-mesh is 2×2 shifted for structures and 3×3 shifted for energies, which are extrapolated from a Gaussian smearing of 0.2 eV. Each energy had a search for lower electronic states. rev-vdW-DF2's also tested for a magnet, and the other methods have spin only where it found one. Wavenumbers are with the slab held still, so by the reduced mass the stretch of a bond to one of its atoms is too low, by up to about half where that atom is much the lighter. Reactants and products are each at their lowest found, and apart, from runs that aren't among those timed here. Atoms count as bonded within 1.22 times the sum of their covalent radii plus 0.1 Å, and hollows of different stacking aren't told apart.", "search": "The learned potential PET-MAD began 36 scans and 80 guesses with the bonds half made, and refined the lowest, which it also tried at 24 other places. Another learned potential climbed from 32 copies of the lowest tops. DFT tried 2 of the lowest paths, and a lower one may exist. Moves between sites and conformers are taken to be faster than the step. One calculator jumped between all these structures, which is the likely cause of any warning on its trajectory's energy.", "known_errors": ["Against 15 barriers of small molecules on Ru, Rh, Ir and NiAl, derived from measurements (three are those of functionals that match molecular beams, one of them RPBE), the mean absolute error was 0.41 eV (46% of the mean size) in rev-vdW-DF2, 0.50 (55%) in r²SCAN+rVV10, 0.35 (39%) in optB88-vdW and 0.16 (18%) in RPBE. On average rev-vdW-DF2 put the 7 from the gas 0.56 eV (77%) too low, the 5 splittings on the surface 0.29 eV (31%) too low and the 3 recombinations 0.28 eV (22%) too high. In rev-vdW-DF2, 29 differences between them of over 0.2 eV (0.87 on average) were 58% off, and 86% had the right sign. So rev-vdW-DF2 missed our pass mark (0.2 eV and 25%, with differences under 50% off and 85% right in sign). RPBE met it. Trends between faces are barely tested. No measured case had a halogen, a precursor or a large ligand, or was on Mo or a silicide.", "A random 162 steps were searched again on PET-MAD alone, about three times as hard and from another seed. In rev-vdW-DF2 its top was over 0.1 eV lower (about 14% of a typical barrier) in 24, and that much higher in 11. Only 10 of the lower ones were converged saddles that lead to the products, and those were at most 0.5 eV lower.", "As a test of the program alone, VASP made r²SCAN+rVV10 single points on the same structures for 1099 steps of smaller fragments without spin. Its barriers differed from our DFT code's by a mean 0.004 eV (0.6% of their mean size), and by at most 0.03."], "outcome": "The top is a saddle that was converged on DFT's forces, with a negative curvature along its mode. DFT relaxations from its two sides gave the structures before and after it. Those could stop at 0.05 eV/Å, so either may be a shelf and no true minimum.", "top_above_the_reactants_eV": {"rev-vdW-DF2": 0.34, "r²SCAN+rVV10": 0.41, "optB88-vdW": 0.38, "RPBE": 0.54, "range": "0.20 eV, 48% of their mean size (0.07 eV without RPBE)"}, "reaction_energy_eV": {"rev-vdW-DF2": -2.14, "r²SCAN+rVV10": -2.16, "optB88-vdW": -2.01, "RPBE": -1.55, "range": "0.61 eV, 31% of their mean size (0.15 eV without RPBE)", "signs": "agree"}, "rates": {"about": "By transition-state theory, at kT/h over the highest in free energy of the top and the two sides, with no tunnelling, diffusion or count of equivalent paths. Where two fragments meet, a constant is per site, and is to be multiplied by both coverages. The adsorbate's atoms vibrate harmonically on a rigid slab, with imaginary modes and those under 50 cm⁻¹ raised to that, which understates the entropy of what is loosely bound.", "°C": [200, 300, 400], "forward": {"rev-vdW-DF2_zero_point_change_to_the_top_eV": -0.02, "rev-vdW-DF2_prefactor_over_the_top_at_300_°C_per_s": "2.0e+12", "log10_rate_constant_per_s": {"rev-vdW-DF2": [8.8, 9.5, 9.9], "r²SCAN+rVV10": [8.1, 8.8, 9.3], "optB88-vdW": [8.4, 9.1, 9.6], "RPBE": [6.8, 7.7, 8.4], "range": [2.0, 1.8, 1.5], "range_without_RPBE": [0.7, 0.7, 0.6]}}, "backward": {"rev-vdW-DF2_zero_point_change_to_the_top_eV": 0.0, "rev-vdW-DF2_prefactor_over_the_top_at_300_°C_per_s": "1.2e+13", "log10_rate_constant_per_s": {"rev-vdW-DF2": [-13.4, -8.8, -5.5], "r²SCAN+rVV10": [-14.4, -9.6, -6.2], "optB88-vdW": [-12.5, -8.0, -4.9], "RPBE": [-9.2, -5.3, -2.6], "range": [5.2, 4.3, 3.6], "range_without_RPBE": [1.9, 1.6, 1.3]}}}, "in_rev-vdW-DF2": {"apart": {"SiCl2SiCl3*": "Cl to 1 Ti (×2); Si to 3 Ti", "SiCl3*": "Cl to 1 Ti (×3); Si to 3 Ti", "SiCl2*": "Cl to 1 Ti (×2); Si to 3 Ti"}, "along_the_path": {"before": {"eV_against_the_top_on_the_structures_mesh": -0.34, "parting_Si2–Si4_Å": 2.38, "bonded": "Cl to 1 Ti (×2); Si to 3 Ti"}, "top": {"eV_against_the_top_on_the_structures_mesh": 0.0, "parting_Si2–Si4_Å": 2.65, "bonded": "Cl to 1 Ti (×2); Si to 3 Ti; Si to 1 Ti"}, "after": {"eV_against_the_top_on_the_structures_mesh": -0.74, "parting_Si2–Si4_Å": 3.73, "bonded": "Cl to 1 Ti (×4); Si to 3 Ti; Si to 1 Si and 1 Ti"}}, "at_the_top": {"bonds_to_the_slab_Å": {"Cl1–Ti(s)": [2.6], "Si2–Ti(s)": [2.45, 2.61, 2.61], "Cl3–Ti(s)": [2.6], "Si4–Ti(s)": [2.93]}, "own_bonds_Å": {"Cl1–Si2": 2.17, "Si2–Cl3": 2.17, "Si2–Si4": 2.65, "Si4–Cl5": 2.09, "Si4–Cl6": 2.09, "Si4–Cl7": 2.1}, "bader_charge_e": -1.1, "bader_charges_e": {"Cl1": -0.71, "Si2": 0.66, "Cl3": -0.71, "Si4": 1.84, "Cl5": -0.74, "Cl6": -0.74, "Cl7": -0.71}, "work_function_eV": {"clean": 4.54, "with_it": 5.05}, "d_band_centre_of_the_bonded_atoms_when_clean_eV": 0.95, "moment_of_the_cell_μB": {"clean": 2.07, "with_it": 2.29}, "largest_move_of_a_slab_atom_Å": 0.13, "wavenumbers_cm-1": "60i 22 33 66 87 88 92 114 127 154 169 173 185 201 233 276 404 409 448 479 509", "structure_Å": "Cl1 0.00 0.00 2.50; Si2 1.74 -0.92 1.60; Cl3 1.67 -2.88 2.50; Si4 3.80 0.27 2.77; Cl5 5.67 -0.61 3.07; Cl6 3.98 2.33 3.07; Cl7 2.82 -0.29 4.54; Ti(s) -0.03 -0.05 -0.10; Ti(s) 1.60 -2.88 -0.10; Ti(s) 3.28 -0.03 -0.10"}}, "doubts": ["Some of these results are doubtful; see the notes after them."], "notes_on_the_results": {"doubts": ["SiCl2SiCl3* has no spin in r²SCAN+rVV10, which would make the slab a stronger magnet. Its energy includes rev-vdW-DF2's change with spin less the clean slab's, of -0.02 eV.", "SiCl2SiCl3* had the program's warning on its electronic state: unconfirmed state.", "SiCl3* has no spin in r²SCAN+rVV10, which would make the slab a stronger magnet. Its energy includes rev-vdW-DF2's change with spin less the clean slab's, of -0.01 eV.", "SiCl3* had the program's warning on its electronic state: unconfirmed state.", "SiCl2* has no spin in r²SCAN+rVV10, which would make the slab a stronger magnet. Its energy includes rev-vdW-DF2's change with spin less the clean slab's, of -0.01 eV.", "SiCl2* had the program's warning on its electronic state: unconfirmed state.", "The top has no spin in r²SCAN+rVV10, which would make the slab a stronger magnet. Its energy includes rev-vdW-DF2's change with spin less the clean slab's, of -0.01 eV.", "The top had the program's warning on its electronic state: unconfirmed state."]}, "run_times": ["a search for a fragment's poses with the learned potential PET-MAD (97 atoms): 1,028 s on 16 vCPUs (AMD EPYC).", "a search for a step's saddles with the learned potential PET-MAD (97 atoms): 5,737 s on 16 vCPUs (Intel Xeon).", "rev-vdW-DF2 search for a saddle and its ends in our DFT code, with the learned potential PET-MAD choosing the steps (97 atoms): 4,209 s on 16 vCPUs (AMD EPYC).", "rev-vdW-DF2 relaxation of a slab in our DFT code (90 atoms): 360 s on 16 vCPUs (AMD EPYC).", "rev-vdW-DF2 single point on a slab in our DFT code, with a search for lower electronic states, 5 runs (90 to 97 atoms): 77 to 3,225 s each on 16 vCPUs (AMD EPYC, Intel Xeon).", "r²SCAN+rVV10 single point on a slab in our DFT code, with a search for lower electronic states, 2 runs (90 to 97 atoms): 168 to 254 s each on 16 vCPUs (AMD EPYC).", "optB88-vdW single point on a slab in our DFT code, with a search for lower electronic states, 2 runs (90 to 97 atoms): 1,641 to 2,312 s each on 16 vCPUs (Intel Xeon).", "RPBE single point on a slab in our DFT code, with a search for lower electronic states, 2 runs (90 to 97 atoms): 973 to 1,287 s each on 16 vCPUs (AMD EPYC, Intel Xeon).", "searches for saddles and their ends with a learned potential, and not DFT (97 atoms): 33 s on one shared H100.", "rev-vdW-DF2 force constants of an adsorbate by finite differences in our DFT code, 2 runs (97 atoms): 868 to 2,032 s each on 16 vCPUs (AMD EPYC, Intel Xeon)."]}